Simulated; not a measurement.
{"formula": "MgHgCl4", "space_group": "C2/m", "property": "band gap", "method": {"name": "HSE06, without phonons or spin–orbit coupling, but for the values that name the coupling", "program": "dft", "known_error": "In our tests on 150 semiconductors to which it gave 1 to 4 eV, HSE06 missed the measured gap by 0.3 eV on average, and was up to about 1 eV too narrow in ionic ones."}, "notes": ["The change that spin–orbit coupling makes to the gap is from HSE06 made self-consistent with it.", "Coordinates of k are in the reciprocal axes of the conventional cell."], "values": {"band_gap_eV": 3.69, "gap_type": "indirect", "valence_top_at": "zone-boundary point k = (1, 0, −0.5)", "conduction_bottom_at": "Γ", "least_direct_gap_eV": 3.79, "least_direct_gap_at": "Γ", "band_gap_with_spin_orbit_eV": 3.66, "least_direct_gap_with_spin_orbit_eV": 3.76}, "structure": {"cell": {"a": 13.392, "b": 3.734, "c": 6.593, "beta": 119.72}, "sites": [["Mg", "2a", 0, 0, 0], ["Hg", "2d", 0, 0.5, 0.5], ["Cl", "4i", 0.1232, 0, 0.438], ["Cl", "4i", 0.3797, 0, 0.027]], "relaxed_in": "r²SCAN+rVV10", "starting_structure": "a calculated one from the Alexandria database"}, "ground_state": {"method": "r²SCAN+rVV10", "program": "dft", "energy_above_hull_meV_per_atom": 31, "band_gap_eV": 2.85, "band_gap_with_spin_orbit_eV": 2.82, "magnetic_order": "none"}, "run_times": {"this_property": ["HSE06 single point with band energies, 2 runs (6 atoms): 9 s (36 k-points, bands at 1 k-point) and 16 s (72 k-points, bands at 5 k-points) on 16 vCPUs (Intel Xeon).", "HSE06+SOC single point with band energies (6 atoms, 36 k-points, bands at 1 k-point): 58 s on 16 vCPUs (Intel Xeon).", "Together these used 22 vCPU-minutes."]}}